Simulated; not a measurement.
{"formula": "Eu2Au6Al3", "space_group": "R-3c", "property": "relaxed structure and formation energy", "method": {"name": "r²SCAN", "program": "our DFT code", "known_error": "On alloys and other crystals with few anions or none in our tests, it missed measured formation enthalpies by 0.05 eV per atom and volumes by 1.5% on average. Its competing phases and elements may have used any of our builds. Put on one zero, their energies agreed within 0.13 meV per atom in nine of ten, but about one magnetic run in fifty ended in another state."}, "notes": ["A learned potential took the relaxation's first steps, and DFT finished it. No distortion of lower symmetry was looked for, except any that an order of spins or orbitals brings, so the crystal may be unstable against one.", "The values with spin–orbit coupling rest on a further run, with no atom moved and the spins started along c. All the others leave it out. In our tests on six compounds, our DFT code and VASP differed by 0.01 eV per atom on average in the coupling's effect on the formation energy.", "The hull is built from a list of measured and predicted phases of these elements, in the same method. Most of those were relaxed by a learned potential and then loosely by DFT, which in a few left the potential's cell as it was.", "In our tests the cohesive energies of 22 transition metals missed by 0.4 eV per atom on average, and a compound carries its elements' errors in proportion.", "The states at the Fermi level are averaged over about 0.1 eV.", "Our list of phases has no other structure of this formula, so none was compared.", "r²SCAN puts Eu's filled 4f levels too high, which narrows the gap of a compound of divalent Eu or closes it, and its volume can be 5% too small.", "r²SCAN can choose the wrong magnetic order in a metal."], "caution": "Some of these results are doubtful; see the notes after them.", "structure": {"cell": {"a": 8.402, "c": 21.732}, "sites": [["Eu", "12c", 0, 0, 0.0894], ["Au", "36f", 0.0185, 0.3724, 0.3486], ["Al", "18e", 0.1931, 0, 0.25]], "relaxed_in": "r²SCAN", "before_relaxation": {"source": "a calculated one from the Materials Project", "space_group": "R-3c", "cell": {"a": 8.485, "c": 22.059}, "sites": [["Eu", "12c", 0, 0, 0.0889], ["Au", "36f", 0.0194, 0.3733, 0.349], ["Al", "18e", 0.1965, 0, 0.25]]}}, "values": {"formation_energy_eV_per_atom": -0.718, "energy_above_hull_meV_per_atom": 0, "cohesive_energy_eV_per_atom": 3.96, "band_gap_eV": 0.0, "states_at_fermi_level_per_eV_per_atom": 0.56, "unenhanced_sommerfeld_coefficient_mJ_per_K2_per_mol_of_atoms": 1.31, "density_g_per_cm3": 11.75, "volume_Å3_per_atom": 20.13, "magnetic_order": "ferromagnetic", "kind_of_order_is_decided_in_this_method": false, "net_moment_μB_per_formula_unit": 14.01, "formation_energy_with_spin_orbit_eV_per_atom": -0.742, "band_gap_with_spin_orbit_eV": 0.0, "states_at_fermi_level_with_spin_orbit_per_eV_per_atom": 0.71, "dimensions_of_bonding": 3, "is_polar": false, "nearest_neighbours_Å": {"Au–Al": 2.58, "Eu–Au": 3.24}, "neighbours": {"Eu": "12 Au at 3.24 to 3.61 Å, 6 Al (3 at 3.54 and 3 at 3.85 Å) and 1 Eu at 3.88 Å", "Au": "3 Al (1 at 2.58, 1 at 2.61 and 1 at 2.77 Å), 4 Au (2 at 2.88, 1 at 2.95 and 1 at 2.97 Å) and 4 Eu at 3.24 to 3.61 Å", "Al": "6 Au (2 at 2.58, 2 at 2.61 and 2 at 2.77 Å), 2 Al at 2.81 Å and 2 Eu at 3.54 Å"}, "lowest_mixture_of_other_formulas": [{"formula": "EuAu3Al2", "space_group": "Pnma", "share_of_atoms": 0.818, "formation_energy_eV_per_atom": -0.697, "structure_is_by_analogy": true}, {"formula": "EuAu3", "space_group": "Cmcm", "share_of_atoms": 0.182, "formation_energy_eV_per_atom": -0.678, "structure_is_by_analogy": true}], "energy_above_that_mixture_meV_per_atom": -25}, "notes_on_the_results": {"notes": ["The formation energy is relative to distorted bcc Eu (antiferromagnetic in r²SCAN), fcc Au and fcc Al.", "The relaxed crystal is itself among the listed phases, one from the Materials Project, and the Materials Project or the COD lists a sample in its space group.", "The magnetic order is undecided, since the lowest states are too close to rank with confidence.", "Spin–orbit coupling's change in the states at the Fermi level is so large that it may come from a sharp peak in the density of states, and is then unreliable."]}, "run_times": {"relaxation_and_ground_state": ["Our DFT code, r²SCAN single point (22 atoms, 3×3×3 k-mesh, spin-polarised): 27 s on 4 vCPUs (AMD EPYC).", "Our DFT code, r²SCAN single point, 15 runs (spin-polarised): from 10 s (22 atoms, 128 k-points, light settings) to 97 s (44 atoms, 64 k-points, light settings) on 16 vCPUs (AMD EPYC), summing to 11 min.", "Our DFT code, r²SCAN relaxation (22 atoms, 108 k-points, spin-polarised, 5 steps): 33 s on 16 vCPUs (AMD EPYC).", "Our DFT code, r²SCAN single point with band energies (22 atoms, 6×6×6 k-mesh, bands at 65 k-points, spin-polarised): 51 s on 16 vCPUs (AMD EPYC).", "Our DFT code, r²SCAN single point with density of states (22 atoms, 50 k-points, 400-point k-mesh for the density of states, spin-polarised): 32 s on 16 vCPUs (AMD EPYC).", "Our DFT code, r²SCAN+SOC single point with density of states (22 atoms, 50 k-points, 400-point k-mesh for the density of states): 76 s on 16 vCPUs (AMD EPYC).", "Together these used 3.9 vCPU-hours."]}}